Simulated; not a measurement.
{"formula": "Ti3Ta3Ge4", "space_group": "Amm2", "property": "Bader charges", "method": {"name": "r²SCAN, with Bader's analysis of the density", "program": "our DFT code", "known_error": "In our tests on over 100 crystals, our DFT code's and VASP's mean charges of an element differed by 0.01 e in the median, and by about 0.3 e at most, in perchlorates, where our DFT code's match a calculation with all the electrons."}, "notes": ["Sites are numbered by element in the order of the structure's list, and are given only where an element's atoms differ by 0.05 e or more.", "A Bader charge is not an oxidation state: in a salt it's usually smaller, and in an alloy it also counts how the atoms share the space.", "Our own script averages the atoms' charges, and gives any maximum of the density on a bond between two like atoms of a non-metal or metalloid to those atoms.", "Electrons between the atoms, as in an electride, count as an atom's unless the density has a maximum there.", "The values leave out spin–orbit coupling."], "values": {"mean_charges_e": {"Ti": 1.25, "Ta": 0.55, "Ge": -1.35}, "charges_of_unlike_sites_e": {"Ta1": 0.8, "Ta2": 0.42}, "mean_basin_volumes_Å3": {"Ti": 10.7, "Ta": 17.7, "Ge": 19.0}}, "structure": {"cell": {"a": 3.498, "b": 9.564, "c": 9.636}, "sites": [["Ti", "2a", 0, 0, 0], ["Ti", "4d", 0, 0.1698, 0.3303], ["Ta", "2a", 0, 0, 0.6594], ["Ta", "4e", 0.5, 0.2484, 0.5818], ["Ge", "2b", 0.5, 0, 0.1973], ["Ge", "2b", 0.5, 0, 0.4569], ["Ge", "4e", 0.5, 0.1328, 0.8342]], "relaxed_in": "r²SCAN", "starting_structure": "a calculated one from the Alexandria database"}, "ground_state": {"method": "r²SCAN", "program": "our DFT code", "energy_above_hull_meV_per_atom": 0, "magnetic_order": "none"}, "run_times": {"this_property": ["Our DFT code, r²SCAN single point with Bader charges (10 atoms, 576 k-points): 66 s on 4 vCPUs (AMD EPYC)."]}}